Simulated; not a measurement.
{"formula": "YbAgF4", "space_group": "I4/mcm", "property": "orbital make-up of the electronic states", "method": {"name": "r²SCAN, with Löwdin's projections of the states", "program": "our DFT code", "known_error": "In our tests on 61 crystals, our DFT code and VASP agreed within 0.05 eV on a centre and 1 point on a share nine times in ten, but another choice of orbitals often changes a share by 10 to 60% of itself, and typically moves a centre by 0.1 eV, or by 0.3 for an early metal's d and 0.7 for a metal's p."}, "notes": ["Our DFT code projects the states on free atoms' orbitals, made orthogonal by Löwdin's method, and our own script averages over energy, so counts and shares are approximate.", "A shell's centre is the mean energy of the middle 80% of its filled states, over all its element's atoms, and its marks are the means around their 10% and 90% points. Its count includes its share of the bonds, so a formally empty shell has one too.", "What a shell has below the lowest energy that is counted, as in the 2s bands of N, O and F, is left out, so its count can be short.", "Energies are from the valence-band top, and states are counted down to −12 eV. A shell may have gaps between its marks, so its centre is a mean and needn't be a level. Weight in a distant band can pull a mark far out, and the centre too.", "The shares of the highest filled and the lowest empty state are means over any states that are degenerate with them. Those within 0.3 eV can differ, since a flatter band nearby can outweigh that state.", "The rest of the states lies in shells that aren't named, such as most elements' outer s, or in no orbital, as between the atoms. Most metals' empty p shells aren't projected on, so their neighbours' counts and shares take in part of that weight.", "The d shell of Yb is wide enough to take in part of the neighbours' states, so its weight in the filled states can be too high.", "These states are calculated without spin–orbit coupling, which would split Yb 4f.", "The remaining notes are on the crystal's structure and ground state.", "r²SCAN binds trivalent Yb too weakly, by about 0.6 eV for each Yb atom beyond its usual error, and divalent YbCl₂ by 0.4, in our tests against measurement. It also puts Yb's filled 4f levels too high, which narrows the gap of a compound of divalent Yb or closes it.", "Beside the open 4f shell of trivalent Ce, Eu or Yb, the gap in r²SCAN usually opens at the 4f levels, and was 4 to 8 times too narrow in our tests on five oxides.", "r²SCAN can choose the wrong magnetic order, or give one to a crystal that really has none."], "caution": "The crystal's structure or ground state is in some doubt; see the notes after the results.", "structure": {"cell": {"a": 5.292, "c": 11.94}, "sites": [["Ag", "4d", 0, 0.5, 0], ["Yb", "4a", 0, 0, 0.25], ["F", "16l", 0.2094, 0.7094, 0.1479]], "relaxed_in": "r²SCAN", "starting_structure": "a guess, made by putting other elements into another crystal's structure, and relaxing or resizing it with learned potentials"}, "values": {"filled_shells": {"Ag 4d": {"electrons_per_atom": 9.9, "centre_eV": -0.98, "lower_mark_eV": -2.7, "upper_mark_eV": -0.2}, "Yb 5d": {"electrons_per_atom": 0.9, "centre_eV": -4.94, "lower_mark_eV": -5.6, "upper_mark_eV": -3.1}, "Yb 4f": {"electrons_per_atom": 13.1, "centre_eV": -1.77, "lower_mark_eV": -2.8, "upper_mark_eV": -0.8}, "F 2p": {"electrons_per_atom": 5.6, "centre_eV": -4.14, "lower_mark_eV": -5.4, "upper_mark_eV": -2.6}}, "shares_within_0.3_eV_of_the_valence_band_top_percent": {"Ag 4d": 76, "F 2p": 19, "Yb 4f": 4, "Yb 5d": 1, "the rest": 1}, "shares_within_0.3_eV_of_the_conduction_band_bottom_percent": {"Yb 4f": 90, "F 2p": 6, "Ag 4d": 4, "the rest": 1}, "shares_of_the_highest_filled_state_percent": {"Ag 4d": 64, "F 2p": 19, "Yb 4f": 15, "the rest": 1}, "shares_of_the_lowest_empty_state_percent": {"Yb 4f": 93, "F 2p": 5, "Ag 4d": 1, "the rest": 1}}, "ground_state": {"method": "r²SCAN", "program": "our DFT code", "energy_above_hull_meV_per_atom": 0, "magnetic_order": "antiferromagnetic", "kind_of_order_is_decided_in_this_method": false}, "notes_on_the_results": {"notes": ["The remaining notes are on the crystal's structure and ground state.", "The magnetic order is undecided, since the lowest states are too close to rank with confidence.", "The gap depends on the order: in r²SCAN and on the same k-points, another state, with a net moment of 1.0 μB per formula unit, has a gap that is 0.07 eV narrower."]}, "run_times": {"this_property": ["Our DFT code, r²SCAN single point with density of states (12 atoms, 6×6×6 k-mesh, 12×12×12 k-mesh for the density of states, spin-polarised): 42 s on 16 vCPUs (AMD EPYC)."]}}